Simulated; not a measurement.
{"formula": "Cs3Bi2I6Cl3", "space_group": "P-3m1", "property": "cell", "units": {"volume": "Å³ per atom", "a": "Å", "c": "Å"}, "notes": ["A calculated cell leaves out zero-point and thermal expansion, unless its method names them.", "The starting structure is a calculated one, made by putting other elements into a structure from the Materials Project or the Crystallography Open Database and relaxing it with the learned potential PET-OMat, with 14 atoms in the primitive cell.", "A method without structure_from relaxed the crystal itself. Its time sums all of its runs on this crystal, with any search of magnetic orders. A method with structure_from starts from that ground state, whose runs its time leaves out, and so does one with relaxed_again_from, which then relaxes the crystal by its own method. Runs on elements and free atoms, which many crystals share, are mostly left out too. Machines differ, so like runs' times can differ severalfold. K-points are counted before symmetry."], "caution": "Some of these results are doubtful; see the notes after them.", "calculated": {"the local density approximation": [{"method": "LDA", "program": "our DFT code", "values": {"volume": 38.66, "a": 8.029, "c": 9.695}, "vCPU_hours": 0.24, "longest_run": "Our DFT code, LDA relaxation (14 atoms, 100 k-points, 4 steps): 32 s on 16 vCPUs (Intel Xeon)"}], "GGAs": [{"method": "AM05", "program": "VASP 6.6.1", "values": {"volume": 44.07, "a": 8.334, "c": 10.258}}, {"method": "BLYP", "program": "our DFT code", "caution": "Some of these results are doubtful; see the notes after them.", "values": {"volume": 62.61, "a": 8.659, "c": 13.5}, "vCPU_hours": 0.28, "longest_run": "Our DFT code, BLYP relaxation (14 atoms, 18 k-points, 23 steps): 72 s on 4 vCPUs (AMD EPYC)"}, {"method": "PBE", "program": "VASP 6.6.1", "values": {"volume": 45.39, "a": 8.429, "c": 10.329}}, {"method": "PBE", "program": "our DFT code", "values": {"volume": 45.45, "a": 8.433, "c": 10.333}, "vCPU_hours": 0.11, "longest_run": "Our DFT code, PBE relaxation (14 atoms, 18 k-points, 8 steps): 21 s on 4 vCPUs (AMD EPYC)"}, {"method": "PBEsol", "program": "our DFT code", "values": {"volume": 41.21, "a": 8.19, "c": 9.931}, "vCPU_hours": 0.28, "longest_run": "Our DFT code, PBEsol relaxation (14 atoms, 100 k-points, 2 steps): 24 s on 16 vCPUs (Intel Xeon)"}, {"method": "PBEsol", "program": "VASP 6.6.1", "values": {"volume": 41.16, "a": 8.187, "c": 9.927}}, {"method": "revPBE", "program": "our DFT code", "caution": "Some of these results are doubtful; see the notes after them.", "values": {"volume": 53.06, "a": 8.651, "c": 11.462}, "vCPU_hours": 0.21, "longest_run": "Our DFT code, revPBE relaxation (14 atoms, 18 k-points, 12 steps): 34 s on 4 vCPUs (AMD EPYC)"}, {"method": "RPBE", "program": "our DFT code", "caution": "Some of these results are doubtful; see the notes after them.", "values": {"volume": 52.63, "a": 8.716, "c": 11.2}, "vCPU_hours": 0.14, "longest_run": "Our DFT code, RPBE relaxation (14 atoms, 18 k-points, 14 steps): 38 s on 4 vCPUs (AMD EPYC)"}], "GGAs with dispersion forces": [{"method": "BEEF-vdW", "program": "VASP 6.6.1", "values": {"volume": 46.79, "a": 8.526, "c": 10.404}}, {"method": "optB86b-vdW", "program": "VASP 6.6.1", "values": {"volume": 41.66, "a": 8.226, "c": 9.953}}, {"method": "optB88-vdW", "program": "VASP 6.6.1", "values": {"volume": 42.24, "a": 8.264, "c": 9.997}}, {"method": "PBE+D3", "program": "our DFT code", "values": {"volume": 42.12, "a": 8.256, "c": 9.989}, "vCPU_hours": 0.19, "longest_run": "Our DFT code, PBE+D3 relaxation (14 atoms, 18 k-points, 7 steps): 18 s on 4 vCPUs (AMD EPYC)"}, {"method": "rev-vdW-DF2", "program": "VASP 6.6.1", "values": {"volume": 41.92, "a": 8.244, "c": 9.973}}, {"method": "revPBE+D3", "program": "our DFT code", "values": {"volume": 42.74, "a": 8.302, "c": 10.026}, "vCPU_hours": 0.14, "longest_run": "Our DFT code, revPBE+D3 single point with band energies (14 atoms, 18 k-points, bands at 35 k-points): 21 s on 4 vCPUs (AMD EPYC)"}, {"method": "rVV10", "program": "VASP 6.6.1", "values": {"volume": 42.34, "a": 8.275, "c": 9.996}}, {"method": "vdW-DF-cx", "program": "VASP 6.6.1", "values": {"volume": 41.41, "a": 8.207, "c": 9.939}}, {"method": "vdW-DF2", "program": "VASP 6.6.1", "values": {"volume": 46.23, "a": 8.514, "c": 10.309}}, {"method": "vdW-DF3-opt2", "program": "VASP 6.6.1", "values": {"volume": 41.34, "a": 8.207, "c": 9.923}}], "meta-GGAs": [{"method": "LAK", "program": "VASP 6.6.1", "values": {"volume": 44.35, "a": 8.394, "c": 10.174}}, {"method": "MS2", "program": "VASP 6.6.1", "values": {"volume": 43.33, "a": 8.325, "c": 10.106}}, {"method": "revTPSS", "program": "VASP 6.6.1", "values": {"volume": 43.88, "a": 8.359, "c": 10.153}}, {"method": "r²SCAN", "program": "our DFT code", "values": {"volume": 43.54, "a": 8.344, "c": 10.11}, "vCPU_hours": 0.33, "longest_run": "Our DFT code, r²SCAN relaxation (14 atoms, 18 k-points, 7 steps): 41 s on 4 vCPUs (Intel Xeon)"}, {"method": "r²SCAN", "program": "VASP 6.6.1", "values": {"volume": 43.48, "a": 8.34, "c": 10.106}}, {"method": "r²SCAN", "program": "ABINIT 10.8.3", "values": {"volume": 43.57, "a": 8.342, "c": 10.123}}, {"method": "r²SCAN+D3", "program": "our DFT code", "values": {"volume": 42.22, "a": 8.267, "c": 9.988}, "vCPU_hours": 0.19, "longest_run": "Our DFT code, r²SCAN+D3 single point (14 atoms, 18 k-points, spin-polarised): 23 s on 4 vCPUs (AMD EPYC)"}, {"method": "r²SCAN+D4", "program": "our DFT code", "values": {"volume": 42.63, "a": 8.291, "c": 10.026}, "vCPU_hours": 0.19, "longest_run": "Our DFT code, r²SCAN+D4 single point (14 atoms, 18 k-points, spin-polarised): 23 s on 4 vCPUs (AMD EPYC)"}, {"method": "r²SCAN+rVV10", "program": "our DFT code", "values": {"volume": 41.66, "a": 8.231, "c": 9.941}, "vCPU_hours": 0.4, "longest_run": "Our DFT code, r²SCAN+rVV10 relaxation (14 atoms, 18 k-points, 7 steps): 36 s on 16 vCPUs (Intel Xeon)"}, {"method": "r²SCAN-L", "program": "VASP 6.6.1", "values": {"volume": 43.4, "a": 8.337, "c": 10.094}}, {"method": "SCAN", "program": "VASP 6.6.1", "values": {"volume": 42.88, "a": 8.3, "c": 10.063}}], "hybrid functionals": [{"method": "B3LYP", "program": "our DFT code", "caution": "Some of these results are doubtful; see the notes after them.", "values": {"volume": 49.79, "a": 8.565, "c": 10.973}, "vCPU_hours": 2.0, "longest_run": "Our DFT code, B3LYP relaxation (14 atoms, 18 k-points, 9 steps): 5.3 min on 16 vCPUs (Intel Xeon)"}, {"method": "HSE06", "program": "our DFT code", "values": {"volume": 44.39, "a": 8.381, "c": 10.217}, "vCPU_hours": 1.5, "longest_run": "Our DFT code, HSE06 relaxation (14 atoms, 18 k-points, 7 steps): 2.9 min on 16 vCPUs (Intel Xeon)"}, {"method": "HSE06", "program": "VASP 6.6.1", "values": {"volume": 44.26, "a": 8.408, "c": 10.121}}, {"method": "HSE06+D3", "program": "our DFT code", "values": {"volume": 40.45, "a": 8.154, "c": 9.834}, "vCPU_hours": 0.82, "longest_run": "Our DFT code, HSE06+D3 relaxation (14 atoms, 18 k-points, 7 steps): 59 s on 16 vCPUs (AMD EPYC)"}, {"method": "HSEsol", "program": "our DFT code", "values": {"volume": 41.36, "a": 8.206, "c": 9.93}, "vCPU_hours": 6.1, "longest_run": "Our DFT code, HSEsol relaxation (14 atoms, 18 k-points, 9 steps): 20 min on 16 vCPUs (Intel Xeon)"}, {"method": "PBE0", "program": "our DFT code", "values": {"volume": 44.3, "a": 8.376, "c": 10.208}, "vCPU_hours": 1.6, "longest_run": "Our DFT code, PBE0 relaxation (14 atoms, 18 k-points, 7 steps): 4.4 min on 16 vCPUs (Intel Xeon)"}, {"method": "r²SCAN0", "program": "our DFT code", "values": {"volume": 43.13, "a": 8.321, "c": 10.068}, "vCPU_hours": 1.6, "longest_run": "Our DFT code, r²SCAN0 relaxation (14 atoms, 18 k-points, 5 steps): 2.9 min on 16 vCPUs (Intel Xeon)"}, {"method": "r²SCANh", "program": "our DFT code", "values": {"volume": 43.37, "a": 8.335, "c": 10.092}, "vCPU_hours": 1.1, "longest_run": "Our DFT code, r²SCANh relaxation (14 atoms, 18 k-points, 5 steps): 88 s on 16 vCPUs (Intel Xeon)"}]}, "without_a_value": [{"methods": ["OFR2 in VASP"], "why": "Our set-up doesn't run it."}], "notes_on_the_results": {"notes_on_several_methods": [{"methods": ["BLYP", "revPBE", "RPBE", "B3LYP"], "note": "Its relaxation moved far from the starting structure, so its bonding may differ from the real crystal's."}]}}